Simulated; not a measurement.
{"formula": "MnRhPd6", "space_group": "C2/m", "property": "Bader charges", "method": {"name": "r²SCAN, with Bader's analysis of the density", "program": "our DFT code", "known_error": "In our tests on over 100 crystals, our DFT code's and VASP's mean charges of an element differed by 0.01 e in the median, and by about 0.3 e at most, in perchlorates, where our DFT code's match a calculation with all the electrons."}, "notes": ["Sites are numbered by element in the order of the structure's list, and are given only where an element's atoms differ by 0.05 e or more.", "A Bader charge is not an oxidation state: in a salt it's usually smaller, and in an alloy it also counts how the atoms share the space.", "Our own script averages the atoms' charges, and gives any maximum of the density on a bond between two like atoms of a non-metal or metalloid to those atoms.", "Electrons between the atoms, as in an electride, count as an atom's unless the density has a maximum there.", "The remaining notes are on the crystal's structure and ground state.", "r²SCAN can give a metal moments that are too large, or that the real one lacks, and can choose the wrong order."], "caution": "The crystal's structure or ground state is in some doubt; see the notes after the results.", "structure": {"cell": {"a": 8.724, "b": 3.898, "c": 7.795, "beta": 116.63}, "sites": [["Mn", "2a", 0, 0, 0], ["Rh", "2c", 0, 0, 0.5], ["Pd", "4i", 0.2479, 0, 0.3742], ["Pd", "4i", 0.2506, 0, 0.8754], ["Pd", "4i", 0.4983, 0, 0.2507]], "relaxed_in": "r²SCAN", "starting_structure": "a calculated one from the Alexandria database"}, "values": {"mean_charges_e": {"Mn": 0.97, "Rh": 0.12, "Pd": -0.18}, "charges_of_unlike_sites_e": {"Pd1": -0.12, "Pd2": -0.25, "Pd3": -0.18}, "mean_basin_volumes_Å3": {"Mn": 10.8, "Rh": 14.9, "Pd": 15.5}}, "ground_state": {"method": "r²SCAN", "program": "our DFT code", "energy_above_hull_meV_per_atom": 58, "magnetic_order": "ferrimagnetic"}, "notes_on_the_results": {"notes": ["The remaining notes are on the crystal's structure and ground state.", "In its magnetic order, a distortion shifts atoms by up to 0.02 Å, which is averaged out in the structure that is given.", "The ground state leaves out spin–orbit coupling, which is strong on Rh, and can change or remove the moments, and with them the order and any gap."]}, "run_times": {"this_property": ["Our DFT code, r²SCAN single point with Bader charges (16 atoms, 450 k-points, spin-polarised): 2.1 min on 16 vCPUs (AMD EPYC)."]}}